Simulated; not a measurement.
{"formula": "Ta2AlC", "space_group": "P6_3/mmc", "property": "relaxed structure and ground state", "method": {"name": "B3LYP", "program": "dft", "in_general": "The crystal is relaxed with density functional theory in a plane-wave PAW code, using B3LYP, a hybrid functional that was fitted to molecules, with a fifth of exact exchange, with spin. DFT starts from a learned potential's guess (PET-MAD or PET-OMat) where that lies near the starting structure, and from the starting structure too where the guess goes far. A few collinear magnetic orders are tried wherever a moment survives, and the relaxation keeps the starting symmetry unless such an order lowers it. All this is at 0 K, for perfectly ordered crystals, without zero-point energy, spin–orbit coupling, a Hubbard U or long-range dispersion forces. Here r²SCAN relaxes each crystal first and searches its magnetic orders. B3LYP then relaxes it again on a coarser k-mesh, and its energy is corrected to the usual mesh by the change that r²SCAN shows between the two. In HSE06, where we tested it, that leaves an error of about 2 meV per atom in an insulator, and up to 20 in a metal. Where both functionals give a crystal no moments and a gap of over 0.15 eV, and r²SCAN shows that the coarser mesh displaces its structure, that is corrected in the same way."}, "notes": ["B3LYP began from r²SCAN's result, and ran on a coarser k-mesh. Its energy is corrected to the usual mesh by the change that r²SCAN shows between the two, which in a metal leaves it uncertain by 5 to 20 meV per atom."], "values": {"volume_Å3_per_atom": 14.58, "density_g_per_cm3": 11.41, "formation_energy_eV_per_atom": -0.59, "band_gap_eV": 0.0, "magnetic_order": "none"}, "structure": {"cell": {"a": 3.119, "c": 13.845}, "sites": [["Ta", "4f", "1/3", "2/3", 0.5901], ["Al", "2c", "1/3", "2/3", 0.25], ["C", "2a", 0, 0, 0]], "relaxed_in": "B3LYP", "starting_structure": "a calculated one from the Materials Project", "before_relaxation": {"space_group": "P6_3/mmc", "cell": {"a": 3.08, "c": 13.933}, "sites": [["Ta", "4f", "1/3", "2/3", 0.5899], ["Al", "2c", "1/3", "2/3", 0.25], ["C", "2a", 0, 0, 0]]}}, "notes_on_the_results": {"notes": ["Relaxed Ta₂AlC: space group P6_3/mmc, 8 atoms in the primitive cell, 14.58 Å³ per atom, 11.41 g/cm³", "Neighbours: Ta has 3 C at 2.19 Å, 3 Al at 2.85 Å and 9 Ta (3 at 3.08 and 6 at 3.12 Å). Al has 6 Ta at 2.85 Å and 6 Al at 3.12 Å [anticuboctahedron]. C has 6 Ta at 2.19 Å [CTa₆ octahedron].", "Formation energy: −0.590 eV per atom, from bcc Ta (space group Im-3m), fcc Al (space group Fm-3m) and graphite (space group P6_3/mmc).", "Magnetism: no moments. No lower state with moments came from a search in r²SCAN, or from a start with high spins in B3LYP.", "r²SCAN had relaxed the crystal to 14.26 Å³ per atom.", "Band gap (B3LYP): none, so it is a metal."]}, "run_times": {"this_calculation": ["r²SCAN single point, 7 runs (8 atoms): from 3 s (128 k-points, spin-polarised) to 11 s (432 k-points, spin-polarised, light settings) on 4 vCPUs, summing to 38 s.", "r²SCAN relaxation, 2 runs (8 atoms): 10 s (432 k-points, 5 steps) and 12 s (1,024 k-points, 4 steps) on 4 vCPUs.", "B3LYP single point, 3 runs (8 atoms, 128 k-points): from 16 s to 54 s (spin-polarised) on 16 vCPUs (AMD EPYC), summing to 1.9 min.", "B3LYP relaxation (8 atoms, 128 k-points, 6 steps): 93 s on 16 vCPUs (AMD EPYC).", "Together these used 59 vCPU-minutes."]}}